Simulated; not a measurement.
{"formula": "C10H9AgF3N3O3S", "space_group": "P-1", "property": "electric field gradients and quadrupole couplings", "method": {"name": "r²SCAN+rVV10", "program": "dft", "known_error": "In our tests on 74 crystals, 83 quadrupole couplings of various elements lay typically 10% from the measured ones, and within 25% four times in five, though small ones can be far off."}, "notes": ["The gradients are for atoms at rest. Vzz is the tensor's principal value of largest size. A coupling is the size of eQVzz/h, for the isotope's tabulated quadrupole moment Q (Stone, IAEA, INDC(NDS)-0833, 2021). A site's number counts its element's sites in the structure's order.", "Our tests had no ²H, and no ¹⁴N in a molecule. Where water or a CH₃, NH₃ or NH₄ group turns, a measured coupling is an average, and can be far smaller.", "The remaining notes are on the crystal's structure and ground state.", "r²SCAN+rVV10 puts Cu's and Ag's filled d levels too high, so such a compound's gap is typically 0.6 to 1.1 eV too narrow, and can close."], "caution": "Some of these results are doubtful; see the notes after them.", "values": {"sites": {"Ag": {"Vzz_1e21_V_per_m2": 13.6, "asymmetry": 0.51}, "C1": {"Vzz_1e21_V_per_m2": 2.18, "asymmetry": 0.56}, "C2": {"Vzz_1e21_V_per_m2": -3.94, "asymmetry": 0.07}, "C3": {"Vzz_1e21_V_per_m2": -4.12, "asymmetry": 0.08}, "C4": {"Vzz_1e21_V_per_m2": 2.21, "asymmetry": 0.87}, "C5": {"Vzz_1e21_V_per_m2": -4.02, "asymmetry": 0.02}, "C6": {"Vzz_1e21_V_per_m2": 2.88, "asymmetry": 0.15}, "C7": {"Vzz_1e21_V_per_m2": 3.0, "asymmetry": 0.84}, "C8": {"Vzz_1e21_V_per_m2": 2.17, "asymmetry": 0.07}, "C9": {"Vzz_1e21_V_per_m2": 4.21, "asymmetry": 0.06}, "C10": {"Vzz_1e21_V_per_m2": 3.2, "asymmetry": 0.06}, "O1": {"Vzz_1e21_V_per_m2": 11.8, "asymmetry": 0.31, "isotope": "17O", "quadrupole_coupling_size_MHz": 7.3, "highest_NQR_line_MHz": 2.15}, "O2": {"Vzz_1e21_V_per_m2": 11.7, "asymmetry": 0.29, "isotope": "17O", "quadrupole_coupling_size_MHz": 7.27, "highest_NQR_line_MHz": 2.15}, "O3": {"Vzz_1e21_V_per_m2": 11.9, "asymmetry": 0.39, "isotope": "17O", "quadrupole_coupling_size_MHz": 7.34, "highest_NQR_line_MHz": 2.14}, "N1": {"Vzz_1e21_V_per_m2": -5.38, "asymmetry": 0.04, "Vzz_axis": "towards a neighbouring C", "isotope": "14N", "quadrupole_coupling_size_MHz": 2.66, "highest_NQR_line_MHz": 2.02}, "N2": {"Vzz_1e21_V_per_m2": -6.24, "asymmetry": 0.13, "Vzz_axis": "towards a neighbouring C", "isotope": "14N", "quadrupole_coupling_size_MHz": 3.08, "highest_NQR_line_MHz": 2.41}, "N3": {"Vzz_1e21_V_per_m2": -6.81, "asymmetry": 0.11, "Vzz_axis": "at 57° to its shortest bond (to C)", "isotope": "14N", "quadrupole_coupling_size_MHz": 3.37, "highest_NQR_line_MHz": 2.62}, "H1": {"Vzz_1e21_V_per_m2": 2.56, "asymmetry": 0.03, "isotope": "2H", "quadrupole_coupling_size_MHz": 0.177, "highest_NQR_line_MHz": 0.134}, "H2": {"Vzz_1e21_V_per_m2": 2.65, "asymmetry": 0.08, "isotope": "2H", "quadrupole_coupling_size_MHz": 0.183, "highest_NQR_line_MHz": 0.141}, "H3": {"Vzz_1e21_V_per_m2": 2.85, "asymmetry": 0.06, "isotope": "2H", "quadrupole_coupling_size_MHz": 0.197, "highest_NQR_line_MHz": 0.15}, "H4": {"Vzz_1e21_V_per_m2": 2.76, "asymmetry": 0.03, "isotope": "2H", "quadrupole_coupling_size_MHz": 0.19, "highest_NQR_line_MHz": 0.144}, "H5": {"Vzz_1e21_V_per_m2": 2.78, "asymmetry": 0.06, "isotope": "2H", "quadrupole_coupling_size_MHz": 0.192, "highest_NQR_line_MHz": 0.147}, "H6": {"Vzz_1e21_V_per_m2": 2.74, "asymmetry": 0.04, "isotope": "2H", "quadrupole_coupling_size_MHz": 0.189, "highest_NQR_line_MHz": 0.144}, "H7": {"Vzz_1e21_V_per_m2": 2.76, "asymmetry": 0.05, "isotope": "2H", "quadrupole_coupling_size_MHz": 0.191, "highest_NQR_line_MHz": 0.146}, "H8": {"Vzz_1e21_V_per_m2": 2.76, "asymmetry": 0.06, "isotope": "2H", "quadrupole_coupling_size_MHz": 0.191, "highest_NQR_line_MHz": 0.146}, "H9": {"Vzz_1e21_V_per_m2": 2.73, "asymmetry": 0.05, "isotope": "2H", "quadrupole_coupling_size_MHz": 0.189, "highest_NQR_line_MHz": 0.144}, "S": {"Vzz_1e21_V_per_m2": 2.5, "asymmetry": 0.27, "isotope": "33S", "quadrupole_coupling_size_MHz": 4.2, "highest_NQR_line_MHz": 2.12}, "F1": {"Vzz_1e21_V_per_m2": 27.1, "asymmetry": 0.01}, "F2": {"Vzz_1e21_V_per_m2": 27.1, "asymmetry": 0.01}, "F3": {"Vzz_1e21_V_per_m2": 27.4, "asymmetry": 0.02}}}, "structure": {"cell": {"a": 7.599, "b": 7.922, "c": 11.637, "alpha": 89.06, "beta": 97.56, "gamma": 110.47}, "sites": [["Ag", "2i", 0.1601, 0.413, 0.2271], ["C", "2i", 0.1067, 0.8019, 0.163], ["C", "2i", 0.154, -0.0064, 0.1806], ["C", "2i", 0.1576, 0.642, 0.5998], ["C", "2i", 0.1948, 0.7529, 0.0655], ["C", "2i", 0.2033, 0.1643, 0.5975], ["C", "2i", 0.249, 0.8655, 0.974], ["C", "2i", 0.2887, 0.5378, 0.9875], ["C", "2i", 0.3262, 0.706, 0.5446], ["C", "2i", 0.3265, 0.8095, 0.8868], ["C", "2i", 0.3463, 0.6418, 0.8933], ["O", "2i", 0.3202, 0.2219, 0.8189], ["O", "2i", 0.4844, 0.8651, 0.3036], ["O", "2i", 0.505, 0.563, 0.3162], ["N", "2i", 0.0227, 0.5935, 0.6444], ["N", "2i", 0.1903, 0.1464, 0.1941], ["N", "2i", 0.2148, 0.5912, 0.0724], ["H", "2i", 0.0484, 0.2593, 0.8517], ["H", "2i", 0.1546, 0.749, 0.2438], ["H", "2i", 0.234, 0.9965, 0.9706], ["H", "2i", 0.313, 0.8009, 0.478], ["H", "2i", 0.3037, 0.4068, 0.9967], ["H", "2i", 0.3721, 0.8977, 0.8159], ["H", "2i", 0.4056, 0.5913, 0.8276], ["H", "2i", 0.4477, 0.7738, 0.6094], ["H", "2i", 0.35, 0.5935, 0.5046], ["S", "2i", 0.4065, 0.2488, 0.7128], ["F", "2i", 0.0745, 0.2419, 0.6068], ["F", "2i", 0.1185, 0.9862, 0.6052], ["F", "2i", 0.2595, 0.1977, 0.4927]], "relaxed_in": "r²SCAN+rVV10", "starting_structure": "a measured one from the Crystallography Open Database"}, "ground_state": {"method": "r²SCAN+rVV10", "program": "dft", "energy_above_hull_meV_per_atom": 324, "magnetic_order": "none"}, "notes_on_the_results": {"notes": ["By Löwdin's projections, N1's p orbital along the axis of Vzz holds 1.48 electrons, and the two across it 1.19 each on average; N2's p orbital along the axis of Vzz holds 1.48 electrons, and the two across it 1.16 each on average; N3's p orbital along the axis of Vzz holds 1.57 electrons, and the two across it 1.19 each on average. These counts move charge from anions to cations, so they compare only between sites with like neighbours, and to about 0.03 electron. In our tests such counts followed large changes of a gradient, but not always those of about 10%.", "Where the asymmetry is near 1, Vzz's sign and axis say little.", "The remaining notes are on the crystal's structure and ground state.", "Its volume ends 7% smaller than in the measured structure from which it began. The calculation leaves out thermal and zero-point expansion."]}, "run_times": {"this_property": ["r²SCAN+rVV10 single point with electric field gradients (60 atoms, 75 k-points): 43 s on 16 vCPUs (AMD EPYC).", "r²SCAN+rVV10 single point (60 atoms, 75 k-points): 61 s on 16 vCPUs (AMD EPYC).", "Together these used 28 vCPU-minutes."]}}